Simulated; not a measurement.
{"formula": "Y2NbFeSi2", "space_group": "P-4m2", "property": "orbital make-up of the electronic states", "method": {"name": "r²SCAN, with Löwdin's projections of the states", "program": "our DFT code", "known_error": "In our tests on 61 crystals, our DFT code and VASP agreed within 0.05 eV on a centre and 1 point on a share nine times in ten, but another choice of orbitals often changes a share by 10 to 60% of itself, and typically moves a centre by 0.1 eV, or by 0.3 for an early metal's d and 0.7 for a metal's p."}, "notes": ["Our DFT code projects the states on free atoms' orbitals, made orthogonal by Löwdin's method, and our own script averages over energy, so counts and shares are approximate.", "A shell's centre is the mean energy of the middle 80% of its filled states, over all its element's atoms, and its marks are the means around their 10% and 90% points. Its count includes its share of the bonds, so a formally empty shell has one too.", "Energies are from the Fermi level, and states are counted down to −12 eV, or −17 for Y 4d, Nb 4d and Si 3p. A shell may have gaps between its marks, so its centre is a mean and needn't be a level. Weight in a distant band can pull a mark far out, and the centre too.", "Densities of states are of both spins, and are converged to about 5%, except beside narrow peaks and in dips. Those at the Fermi level are averaged over about 0.1 eV, so beside a steep edge they take in its tail.", "The rest of the states lies in shells that aren't named, such as most elements' outer s, or in no orbital, as between the atoms. Most metals' empty p shells aren't projected on, so their neighbours' counts and shares take in part of that weight.", "The d shell of Y is wide enough to take in part of the neighbours' states, so its weight in the filled states and at the Fermi level can be too high.", "The remaining notes are on the crystal's structure and ground state.", "r²SCAN puts the magnetic metals Cr, Fe and Co too low in energy beside many of their compounds, so one that has been made can seem unstable, most of all where that element is among its competing phases.", "r²SCAN can give a metal moments that are too large, or that the real one lacks, and can choose the wrong order."], "caution": "The crystal's structure or ground state is in some doubt; see the notes after the results.", "structure": {"cell": {"a": 3.963, "c": 7.515}, "sites": [["Y", "2g", 0, 0.5, 0.3487], ["Nb", "1a", 0, 0, 0], ["Fe", "1b", 0.5, 0.5, 0], ["Si", "2g", 0, 0.5, 0.7754]], "relaxed_in": "r²SCAN", "starting_structure": "a calculated one from the Open Quantum Materials Database"}, "values": {"filled_shells": {"Y 4d": {"electrons_per_atom": 2.1, "centre_eV": -1.89, "lower_mark_eV": -6.1, "upper_mark_eV": -0.3}, "Nb 4d": {"electrons_per_atom": 4.4, "centre_eV": -2.17, "lower_mark_eV": -5.3, "upper_mark_eV": -0.4}, "Fe 3d": {"electrons_per_atom": 6.6, "centre_eV": -2.68, "lower_mark_eV": -4.1, "upper_mark_eV": -0.8}, "Si 3p": {"electrons_per_atom": 3.1, "centre_eV": -2.64, "lower_mark_eV": -4.4, "upper_mark_eV": -1.0}}, "states_at_the_fermi_level_per_eV_per_atom": 0.6, "mean_states_per_eV_per_atom_in_ranges_from_the_fermi_level": {"−1.5 to 0 eV": 0.79, "−0.3 to 0 eV": 0.71, "0 to 0.3 eV": 0.52, "0 to 1.5 eV": 0.64}, "shares_at_the_fermi_level_percent": {"Y 4d": 33, "Nb 4d": 32, "Fe 3d": 17, "Si 3p": 9, "the rest": 8}, "states_at_the_fermi_level_per_eV_per_atom_of_its_element": {"Y 4d": 0.6, "Nb 4d": 1.17, "Fe 3d": 0.61, "Si 3p": 0.17}}, "ground_state": {"method": "r²SCAN", "program": "our DFT code", "energy_above_hull_meV_per_atom": 76, "magnetic_order": "ferromagnetic", "kind_of_order_is_decided_in_this_method": false}, "notes_on_the_results": {"notes": ["Within 1.5 eV of the Fermi level the density of states, per eV and atom and averaged over about 0.1 eV, is highest (1.05) at −1.00 eV. It stays above half of that from −1.58 to +0.13 eV, which reaches beyond those 1.5 eV. Within 1.5 eV of the Fermi level it is lowest (0.49) at +0.20 eV.", "The remaining notes are on the crystal's structure and ground state.", "The magnetic order is undecided, since an order that lay near or below parallel spins in rougher runs has no final run on this structure."]}, "run_times": {"this_property": ["Our DFT code, r²SCAN single point with density of states (24 atoms, 243 k-points, 867-point k-mesh for the density of states, spin-polarised): 5.2 min on 16 vCPUs (AMD EPYC)."]}}